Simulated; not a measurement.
{"formula": "Ba2SbO2SBr", "space_group": "P2_1/m", "property": "electric field gradients and quadrupole couplings", "method": {"name": "r²SCAN+rVV10", "program": "dft", "known_error": "In our tests on 74 crystals, 83 quadrupole couplings of various elements lay typically 10% from the measured ones, and within 25% four times in five, though small ones can be far off."}, "notes": ["The gradients are for atoms at rest. Vzz is the tensor's principal value of largest size. A coupling is the size of eQVzz/h, for the isotope's tabulated quadrupole moment Q (Stone, IAEA, INDC(NDS)-0833, 2021). A site's number counts its element's sites in the structure's order.", "Spin–orbit coupling is left out, which can move the gradients at and beside Sb. In our tests it moved some heavy elements' by next to nothing, and Bi's in Bi₂Se₃ by over half.", "The remaining notes are on the crystal's structure and ground state.", "The gap in r²SCAN+rVV10 is typically 20 to 30% too narrow, by our tests."], "caution": "Some of these results are doubtful; see the notes after them.", "values": {"sites": {"Ba1": {"Vzz_1e21_V_per_m2": -4.81, "asymmetry": 0.52, "isotope": "137Ba", "quadrupole_coupling_size_MHz": 27.5, "highest_NQR_line_MHz": 14.3}, "Ba2": {"Vzz_1e21_V_per_m2": 14.7, "asymmetry": 0.74, "isotope": "137Ba", "quadrupole_coupling_size_MHz": 83.8, "highest_NQR_line_MHz": 45.6}, "Sb": {"Vzz_1e21_V_per_m2": -33.8, "asymmetry": 0.12, "isotope": "121Sb", "quadrupole_coupling_size_MHz": 443, "highest_NQR_line_MHz": 133}, "O": {"Vzz_1e21_V_per_m2": 8.21, "asymmetry": 0.11, "isotope": "17O", "quadrupole_coupling_size_MHz": 5.08, "highest_NQR_line_MHz": 1.52}, "S": {"Vzz_1e21_V_per_m2": 10.2, "asymmetry": 0.3, "isotope": "33S", "quadrupole_coupling_size_MHz": 17.1, "highest_NQR_line_MHz": 8.68}, "Br": {"Vzz_1e21_V_per_m2": -1.77, "asymmetry": 0.86, "Vzz_axis": "along b", "isotope": "79Br", "quadrupole_coupling_size_MHz": 13.2, "highest_NQR_line_MHz": 7.38}}}, "structure": {"cell": {"a": 7.712, "b": 5.961, "c": 7.825, "beta": 92.65}, "sites": [["Ba", "2e", 0.0778, 0.25, 0.3276], ["Ba", "2e", 0.3224, 0.25, 0.8232], ["Sb", "2e", 0.6385, 0.25, 0.4753], ["O", "4f", 0.2016, 0.5103, 0.5769], ["S", "2e", 0.478, 0.25, 0.1995], ["Br", "2e", 0.8896, 0.25, 0.8948]], "relaxed_in": "r²SCAN+rVV10", "starting_structure": "a calculated one from the Open Quantum Materials Database"}, "ground_state": {"method": "r²SCAN+rVV10", "program": "dft", "energy_above_hull_meV_per_atom": 11, "magnetic_order": "none"}, "notes_on_the_results": {"notes": ["By Löwdin's projections, Br's p orbital along the axis of Vzz holds 1.82 electrons, and the two across it 1.82 each on average. These counts move charge from anions to cations, so they compare only between sites with like neighbours, and to about 0.03 electron. In our tests an imbalance of under 0.2 electron followed the gradient poorly.", "Where the asymmetry is near 1, Vzz's sign and axis say little."]}, "run_times": {"this_property": ["r²SCAN+rVV10 single point with electric field gradients (14 atoms, 120 k-points): 14 s on 16 vCPUs (Intel Xeon).", "r²SCAN+rVV10 single point (14 atoms, 120 k-points): 9 s on 16 vCPUs (AMD EPYC).", "Together these used 6.1 vCPU-minutes."]}}